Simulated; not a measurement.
{"step": "SiH3Cl* → SiH3* + Cl*", "covered_by": "Ir*, 30 in the cell, or 19.1 a nm²", "face": "IrSi(011)", "about": "Part of a network of reactions for the thermal atomic layer deposition of IrSi on itself. The slab was cut from the crystal at rev-vdW-DF2's lattice (a = 5.556, b = 3.295, c = 6.265 Å), and is 7.4 Å thick, with its lowest 50% of atoms held and Si outermost. In rev-vdW-DF2 it had the lowest surface energy, by only 1 to 3%, of 38 endings of 9 low-index faces that aren't polar, each in its smallest cell, at chemical potentials midway between those of the film's equilibria with its two neighbouring solids. In rev-vdW-DF2's tests of this slab with Cl, CO and an adatom, a finer k-mesh than the energies' moved an energy of adsorption by up to 0.03 eV (1.6%), and more held layers by 0.07 eV (4.1%), where the percentages are of those energies' mean size.", "method": "Plane-wave PAW DFT in our DFT code. rev-vdW-DF2 made the structures and vibrations, from starts that learned potentials proposed, and r²SCAN+rVV10, optB88-vdW and RPBE are single points on those structures. optB88-vdW is close kin to rev-vdW-DF2, so their agreement shows little. RPBE has no dispersion, so it binds large fragments too weakly, to the slab and to each other. A star marks what is adsorbed. Energies are electronic, with no zero-point energy unless they say so. PET-MAD ran with D3 dispersion. The slab is Ir48Si48, with its lowest 48 atoms held, in a cell of 1.57 nm² by 27.5 Å, with a dipole correction. Its k-mesh is 2×2 shifted for structures and 2×2 shifted for energies, which are extrapolated from a Gaussian smearing of 0.2 eV. Each energy had a search for lower electronic states. rev-vdW-DF2's also tested for a magnet, and the other methods have spin only where it found one. In a bond or a structure the slab's atoms are marked (s) and the layer's (l), and z is from the slab's highest atom under the layer alone. Atoms count as bonded within 1.22 times the sum of their covalent radii plus 0.1 Å, and hollows of different stacking aren't told apart. Wavenumbers are with the slab held still, so by the reduced mass the stretch of a bond to one of its atoms is too low, by up to about half where that atom is much the lighter. The layer is held still too, so the stretch of a heavy atom's bond to one of its light atoms can be several times too low. The layer serves as the surface. Its atoms stay near their places in the lowest arrangement found in which all touch the slab, and none of the slab's moves by over about 1.8 Å. Each energy is taken against that layer alone. Whatever the equation names is added to the whole layer. Whether such a layer would form, or last at a process's temperature, isn't tested here. Each reactant and product is at its lowest found, in a cell of its own with the whole layer. But SiH3Cl* was sought by landing the free molecule, so a lower form may lie behind a barrier. A path may pass through such a form, and the values still count from the given one.", "the_layer_alone_in_rev-vdW-DF2": {"copies_by_their_bonds": {"Ir to 1 Si": 10, "Ir to 1 Ir and 2 Si": 6, "no bond to the slab": 4, "Ir to 1 Ir": 2, "Ir to 1 Ir and 1 Si": 2, "Ir to 2 Ir and 1 Si": 2, "Ir to 4 Ir and 2 Si": 2, "Ir to 4 Ir and 3 Si": 2}, "contacts_of_bonding_length_between_copies": {"Ir–Ir": 92}}, "search": "The learned potential PET-MAD began 36 scans and 80 guesses with the bonds half made, and refined the lowest. DFT tried 2 of its lowest paths, and a lower one may exist. Moves between sites are taken to be faster than the step.", "known_errors": ["Against 15 barriers of small molecules on Ru, Rh, Ir and NiAl, derived from measurements (three are those of functionals that match molecular beams, one of them RPBE), the mean absolute error was 0.41 eV (46% of the mean size) in rev-vdW-DF2, 0.50 (55%) in r²SCAN+rVV10, 0.35 (39%) in optB88-vdW and 0.16 (18%) in RPBE. On average rev-vdW-DF2 put the 7 from the gas 0.56 eV (77%) too low, the 5 splittings on the surface 0.29 eV (31%) too low and the 3 recombinations 0.28 eV (22%) too high. In rev-vdW-DF2, 29 differences between them of over 0.2 eV (0.87 on average) were 58% off, and 86% had the right sign. So rev-vdW-DF2 missed our pass mark (0.2 eV and 25%, with differences under 50% off and 85% right in sign). RPBE met it. Trends between faces are barely tested. No measured case had a halogen, a precursor or a large ligand, or was on Mo or a silicide.", "That check is of clean faces. Among spectators only two values were checked, water's binding among O on Ru and CO's barrier to burning among O on Rh (with 0.44 of a layer, against the measured 0.5), and the mean absolute error was 0.18 eV (20% of the mean size) in rev-vdW-DF2, 0.33 (37%) in r²SCAN+rVV10, 0.18 (21%) in optB88-vdW and 0.27 (30%) in RPBE. These are too few for a pass.", "A lower arrangement may exist. A fragment that is no step's reactant has seldom had such a start.", "Of 161 random states and tops on covered faces, a search twice as long from another seed found one lower by over 0.1 eV for 29 (18%), by 1.12 eV at most, and only a higher one for 25. It found one for 1 of the 2 that had none.", "In 14 random cases with no spin in the narrower cells, VASP's r²SCAN+rVV10 gave the saddles' heights over their two ends within 0.008 eV of this program's on average (1.0% of their mean size), and 0.04 eV at worst."], "outcome": "On the lowest proposed path DFT couldn't converge this step's saddle, so the barrier is only an estimate, which may be too high or too low. The top is no stationary point: DFT relaxed it with its reacting coordinates held where PET-MAD's path was highest, and with springs on any other bond within the adsorbate that was about to part. Its distances from the slab were held too, as a first relaxation slid away from that point or was otherwise unsound. ", "in_rev-vdW-DF2": {"apart": {"SiH3Cl*": "Cl to 1 Ir", "Cl*": "Cl to 2 Ir"}, "at_the_top": {"bonds_to_the_slab_Å": {"Si1–Ir(l)": [2.93], "H2–Ir(l)": [1.75], "Cl5–Ir(l)": [2.45]}, "own_bonds_Å": {"Si1–H2": 1.64, "Si1–H3": 1.49, "Si1–H4": 1.48, "Si1–Cl5": 2.14}, "bader_charge_e": 0.12, "bader_charges_e": {"Si1": 2.46, "H2": -0.47, "H3": -0.62, "H4": -0.61, "Cl5": -0.64}, "work_function_eV": {"the_layer_alone": 5.57, "with_it": 5.1}, "wavenumbers_cm-1": "164i 58 88 112 181 332 408 488 593 700 864 1089 1484 2154 2191", "structure_Å": "Si1 0.00 0.00 4.80; H2 -0.78 1.14 3.92; H3 -0.51 0.31 6.16; H4 0.18 -1.45 4.58; Cl5 1.96 0.85 4.77; Ir(l) -1.55 0.69 2.41; Ir(l) 2.55 1.33 2.45"}}, "notes": ["SiH3* has no energy on this layer, as no state was found in which both stay whole.", "On the clean face's lowest proposed path DFT found no saddle, as it only falls towards the products, so there is no top to compare.", "SiH3Cl* is taken as it lands from the gas, with no full bond from its Si to the slab. A form with one may be much lower, and may be the one in which it lands on another face.", "Past the top further bonds part, to give SiH* + Cl* + 2 H*, so the path doesn't end at the equation's products."], "doubts": ["Some of these results are doubtful; see the notes after them."], "notes_on_the_results": {"doubts": ["On PET-MAD 36 of 40 starts of SiH3Cl* broke up, so it may split as it lands. Its state is only the lowest that stayed whole."]}, "run_times": ["a search for a fragment's layers with the learned potential PET-MAD (132 atoms): 4,849 s on 16 vCPUs (AMD EPYC).", "anneals by molecular dynamics, and relaxations with a learned potential, and not DFT (126 atoms): 136 s on one shared H100.", "relaxations with a learned potential, and not DFT (126 atoms): 2 s on one shared H100.", "rev-vdW-DF2 relaxation of a slab in our DFT code, 5 runs (126 atoms): 438 to 928 s each on 16 vCPUs (AMD EPYC, Intel Xeon).", "rev-vdW-DF2 single point on a slab in our DFT code, with a search for lower electronic states, 4 runs (126 to 131 atoms): 56 to 1,202 s each on 16 vCPUs (AMD EPYC, Intel Xeon).", "a search for a fragment's poses with the learned potential PET-MAD (131 atoms): 418 s on 16 vCPUs (AMD EPYC).", "a search for a step's saddles with the learned potential PET-MAD (131 atoms): 4,376 s on 16 vCPUs (AMD EPYC).", "rev-vdW-DF2 search for a saddle and its ends in our DFT code, with the learned potential PET-MAD choosing the steps (131 atoms): 11,326 s on 16 vCPUs (Intel Xeon).", "r²SCAN+rVV10 single point on a slab in our DFT code, with a search for lower electronic states, 2 runs (126 to 131 atoms): 240 to 772 s each on 16 vCPUs (AMD EPYC, Intel Xeon).", "optB88-vdW single point on a slab in our DFT code, with a search for lower electronic states, 2 runs (126 to 131 atoms): 52 to 101 s each on 16 vCPUs (AMD EPYC, Intel Xeon).", "RPBE single point on a slab in our DFT code, with a search for lower electronic states, 2 runs (126 to 131 atoms): 51 to 150 s each on 16 vCPUs (AMD EPYC, Intel Xeon).", "rev-vdW-DF2 relaxation of a held top in our DFT code, with the learned potential PET-MAD choosing the steps (131 atoms): 240 s on 16 vCPUs (AMD EPYC).", "rev-vdW-DF2 force constants of an adsorbate by finite differences in our DFT code (131 atoms): 999 s on 16 vCPUs (AMD EPYC)."]}